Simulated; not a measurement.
{"material": "amorphous SiO₂/largely crystalline HfO₂ with an oxide layer of 50% Ba and 50% V", "family": "dipole layers between amorphous silica and largely crystalline hafnia", "design": {"dopant": "Ba", "codopant": "V", "share": 50}, "added_cations_1e14_per_cm2": {"Ba": 3.63, "V": 3.63}, "method": "Learned potentials made this structure. NEP89 quenched the two films, and PET-MAD relaxed them, and then, with every mass set to 25 u, melted the middle of the stack at 5000 K, held it at 3200 K for 4.5 ps, cooled it to 1400 K in 9 ps and then to 100 K, and relaxed it. r²SCAN at 500 eV (PAW, Γ point, dipole correction) then relaxed it for up to 12 steps, towards 0.12 eV/Å. Atoms tagged 0 stayed where the potentials put them, and those tagged 2 moved as one body. The undoped stacks' and crystalline oxides' values were calculated beforehand in the DFT code, with the same PAW files. A threshold shift is the vacuum step of a blank, which is the same stack with a layer of HfO₂, less this stack's.", "check_against_measurements": "This method missed its check: for six elements, differences between mean shifts were 0.32 V off, where 0.25 was allowed and predicting no change gives 0.44. That supports a large change's direction, and not its size. The other quantities are unchecked. No measured shift was compared for Ba. No measured shift was compared for V.", "limits": "There is no silicon channel, gate metal or fixed charge, and the layer was put at the interface by hand. The potentials have no explicit long-range electrostatics. PET-MAD's energies favour large dipoles more than r²SCAN's do, so it probably exaggerates differences between layers. The slab's free faces can set its gap. The melt's height is fixed by an assumed volume for each oxide, which the added thickness mostly repeats.", "note": "This is one small glass. Its step scatters from glass to glass by 0.6 to 1.2 V, depending on the layer, so only the mean of many is a prediction. A state's shares are as the DFT code divides it among the atoms, and another division would give other shares.", "zero_of_the_shifts": "The blank only adds HfO₂ to HfO₂, which should shift nothing, yet its vacuum step lies 0.26 ± 0.05 V from that of the stack with no layer, for an unknown cause. So the zero of these shifts is unsure by about that much, and those from the blank were mostly more negative than the measured ones.", "threshold_shift_of_all_cells_V": {"mean": -0.621, "standard_error": 0.083, "cells": 127, "mean_from_the_stack_with_no_layer": -0.362}, "r2SCAN": {"vacuum_step_hafnia_less_silica_eV": -0.195, "slab_gap_eV": 1.483, "highest_filled_state_shares": {"Si": 0.0, "O": 0.94, "Hf": 0.05, "Ba": 0.0, "V": 0.01}, "lowest_empty_state_shares": {"Si": 0.0, "O": 0.23, "Hf": 0.02, "Ba": 0.0, "V": 0.74}, "threshold_shift_V": -1.718, "largest_force_left_eV_per_angstrom": 0.112, "dopants": {"Ba": {"effective_coordination_number": 7.35, "oxygen_bond_angstrom": 2.813, "share_of_its_oxygens_on_Si": 0.29, "share_of_its_oxygens_on_Hf": 0.54}, "V": {"effective_coordination_number": 3.8, "oxygen_bond_angstrom": 1.736, "share_of_its_oxygens_on_Si": 0.06, "share_of_its_oxygens_on_Hf": 0.56}}, "Si_O_Si_bridges": 46, "oxygens_on_one_Si": 4, "O_O_bonds": 0}, "structure_from_the_learned_potentials": {"cell_angstrom": [10.5, 10.5, 30.0], "elements": "Si Si O O O O Si Si O Si Si Si O O Si O O O O O Si Si Si O Si Si O O Si Si O Si O O O O O Si Si O O O O O O O O O O O Si O Si O O O Si O O O Si O O O O O O O O Si Si O O O O O O O O Hf Hf O Hf Hf O O Hf O O Hf Hf O O O Hf O O O O O O O Hf O O Hf Hf Hf Hf O O Hf Hf O O O Hf Hf O O O O O O Hf O O Hf Hf O O O O Hf O O Hf O O O Hf O Hf O O Ba O O Ba V V O O O O Ba O O O Ba V O O V O O", "tags": "0101000101110111110101010110000011101111000110111011010110100001100110101222221122222221122112121212111111122221122122211121221212122111112211111111111111111111111111", "positions_angstrom": [[0.085, 1.847, 6.421], [1.028, 8.181, 9.48], [5.733, 1.923, 9.084], [1.544, 2.88, 11.435], [9.48, 2.924, 5.79], [9.494, 8.159, 6.361], [8.336, 3.964, 6.417], [0.719, 9.27, 12.338], [6.788, 7.422, 6.131], [3.143, 3.058, 11.621], [6.886, 1.865, 10.196], [7.14, 9.546, 11.64], [6.843, 3.628, 5.842], [10.466, 7.884, 12.884], [5.073, 7.345, 11.225], [3.658, 1.971, 12.688], [5.804, 5.892, 11.465], [10.352, 0.112, 12.567], [8.656, 5.58, 6.312], [7.144, 6.629, 16.156], [0.212, 9.227, 6.712], [0.462, 4.071, 11.241], [4.4, 2.756, 8.689], [10.098, 4.22, 12.586], [8.275, 7.118, 6.793], [8.661, 7.266, 9.928], [1.294, 9.076, 10.829], [4.267, 8.167, 5.35], [3.259, 9.254, 6.1], [3.869, 7.798, 8.468], [1.657, 8.867, 5.989], [5.261, 3.991, 6.103], [8.669, 2.112, 13.238], [8.194, 5.866, 10.641], [0.912, 7.608, 15.566], [4.216, 2.88, 5.478], [5.892, 8.53, 11.966], [9.056, 0.539, 13.499], [7.123, 4.915, 11.414], [3.747, 3.154, 10.114], [1.594, 2.156, 5.872], [10.28, 0.24, 6.225], [2.362, 7.375, 8.896], [4.895, 7.86, 9.711], [6.342, 0.874, 16.093], [8.092, 7.309, 8.413], [8.395, 1.646, 9.627], [1.895, 9.09, 13.509], [6.864, 3.403, 10.835], [3.715, 9.208, 7.67], [8.866, 3.719, 13.511], [8.133, 8.62, 10.698], [5.203, 6.975, 6.029], [7.555, 4.592, 12.962], [8.313, 3.641, 7.997], [4.941, 7.364, 19.241], [1.168, 7.656, 14.021], [0.012, 2.103, 8.023], [10.278, 7.208, 9.824], [4.516, 6.73, 7.469], [3.172, 1.799, 6.149], [5.078, 5.465, 5.403], [3.427, 1.845, 7.76], [2.015, 6.283, 13.637], [10.034, 3.733, 9.975], [3.462, 0.288, 5.593], [4.916, 3.97, 7.715], [9.282, 0.303, 15.077], [6.628, 0.47, 11.007], [9.313, 2.744, 8.891], [2.576, 5.845, 12.165], [0.502, 9.185, 8.331], [2.491, 7.693, 18.879], [4.293, 4.188, 22.838], [1.817, 2.433, 24.595], [4.626, 5.938, 24.649], [9.875, 2.431, 24.65], [1.817, 5.936, 24.596], [10.48, 4.144, 18.828], [9.385, 5.836, 19.39], [3.183, 9.435, 23.122], [7.066, 9.437, 24.594], [5.771, 7.684, 24.224], [0.519, 4.18, 24.225], [4.293, 0.686, 22.838], [1.765, 7.686, 22.637], [0.518, 7.682, 24.224], [9.247, 9.144, 17.324], [7.899, 4.234, 18.948], [0.521, 0.681, 24.225], [8.434, 9.434, 23.122], [8.187, 2.4, 20.942], [2.855, 5.948, 20.966], [9.545, 0.682, 22.837], [8.143, 0.422, 16.756], [7.016, 7.682, 22.637], [2.822, 0.424, 18.848], [1.817, 9.433, 24.595], [7.648, 7.488, 18.862], [7.067, 5.937, 24.597], [9.215, 6.092, 17.308], [0.012, 0.695, 18.847], [6.532, 4.214, 20.528], [8.758, 2.378, 17.196], [4.268, 9.364, 17.195], [1.433, 7.564, 20.588], [1.658, 4.166, 20.496], [3.182, 5.937, 23.122], [5.768, 0.684, 24.225], [4.625, 9.434, 24.649], [7.063, 2.433, 24.594], [3.873, 9.165, 19.228], [9.471, 9.487, 19.452], [9.876, 5.932, 24.647], [1.766, 4.184, 22.639], [6.295, 3.978, 16.262], [8.432, 2.431, 23.123], [8.433, 5.932, 23.122], [4.623, 2.438, 24.65], [8.135, 9.41, 20.98], [2.872, 2.47, 20.984], [10.281, 7.65, 19.29], [9.543, 4.18, 22.838], [5.712, 2.344, 20.156], [3.183, 2.437, 23.122], [7.015, 0.684, 22.638], [0.411, 2.44, 20.628], [5.768, 4.186, 24.226], [9.396, 2.436, 19.263], [7.013, 4.186, 22.639], [8.099, 5.979, 20.95], [1.766, 0.687, 22.637], [9.544, 7.683, 22.835], [6.484, 7.521, 20.616], [6.901, 9.106, 16.736], [3.428, 3.408, 15.259], [6.762, 0.721, 20.574], [5.188, 4.784, 18.934], [4.294, 7.686, 22.836], [9.875, 9.432, 24.649], [1.646, 0.782, 20.466], [2.593, 4.627, 18.728], [8.069, 4.295, 16.775], [5.619, 9.583, 20.267], [3.844, 6.089, 17.024], [4.554, 2.529, 17.682], [1.525, 1.673, 14.682], [9.132, 4.15, 15.028], [1.423, 10.038, 16.443], [5.258, 9.863, 15.91], [3.916, 5.906, 18.668], [0.356, 5.769, 20.797], [5.192, 8.786, 14.72], [0.49, 9.538, 20.755], [3.564, 7.068, 11.772], [5.162, 5.64, 14.766], [7.873, 10.02, 13.002], [3.869, 0.661, 15.371], [5.639, 5.863, 21.173], [1.224, 5.16, 16.442], [7.952, 7.689, 17.162], [7.922, 0.565, 18.903], [2.947, 9.363, 21.018], [3.122, 1.942, 14.464], [1.377, 5.449, 11.147], [3.468, 4.504, 12.355]]}, "structure_after_r2SCAN": {"cell_angstrom": [10.5, 10.5, 30.0], "elements": "Si Si O O O O Si Si O Si Si Si O O Si O O O O O Si Si Si O Si Si O O Si Si O Si O O O O O Si Si O O O O O O O O O O O Si O Si O O O Si O O O Si O O O O O O O O Si Si O O O O O O O O Hf Hf O Hf Hf O O Hf O O Hf Hf O O O Hf O O O O O O O Hf O O Hf Hf Hf Hf O O Hf Hf O O O Hf Hf O O O O O O Hf O O Hf Hf O O O O Hf O O Hf O O O Hf O Hf O O Ba O O Ba V V O O O O Ba O O O Ba V O O V O O", "tags": "0101000101110111110101010110000011101111000110111011010110100001100110101222221122222221122112121212111111122221122122211121221212122111112211111111111111111111111111", "positions_angstrom": [[0.085, 1.847, 6.421], [1.025, 8.161, 9.469], [5.733, 1.923, 9.084], [1.555, 2.81, 11.382], [9.48, 2.924, 5.79], [9.494, 8.159, 6.361], [8.336, 3.964, 6.417], [0.704, 9.159, 12.325], [6.788, 7.422, 6.131], [3.152, 2.98, 11.6], [6.893, 1.838, 10.186], [7.129, 9.502, 11.608], [6.843, 3.628, 5.842], [10.431, 7.763, 12.81], [5.078, 7.296, 11.226], [3.675, 1.857, 12.614], [5.828, 5.85, 11.47], [10.341, 0.003, 12.506], [8.656, 5.58, 6.312], [7.327, 6.743, 15.67], [0.212, 9.227, 6.712], [0.498, 4.02, 11.207], [4.4, 2.756, 8.689], [10.146, 4.156, 12.557], [8.275, 7.118, 6.793], [8.668, 7.231, 9.922], [1.32, 9.011, 10.829], [4.267, 8.167, 5.35], [3.259, 9.254, 6.1], [3.869, 7.798, 8.468], [1.657, 8.867, 5.989], [5.261, 3.991, 6.103], [8.696, 2.012, 13.149], [8.207, 5.828, 10.621], [0.795, 7.4, 15.515], [4.216, 2.88, 5.478], [5.879, 8.502, 11.935], [9.065, 0.441, 13.448], [7.15, 4.877, 11.414], [3.75, 3.166, 10.097], [1.594, 2.156, 5.872], [10.28, 0.24, 6.225], [2.362, 7.375, 8.896], [4.885, 7.819, 9.714], [6.32, 0.645, 15.906], [8.092, 7.309, 8.413], [8.4, 1.631, 9.607], [1.837, 8.945, 13.526], [6.877, 3.375, 10.821], [3.715, 9.208, 7.67], [8.914, 3.606, 13.452], [8.137, 8.578, 10.686], [5.203, 6.975, 6.029], [7.615, 4.518, 12.942], [8.313, 3.641, 7.997], [4.844, 7.03, 19.149], [1.088, 7.5, 13.983], [0.012, 2.103, 8.023], [10.283, 7.175, 9.796], [4.516, 6.73, 7.469], [3.172, 1.799, 6.149], [5.078, 5.465, 5.403], [3.427, 1.845, 7.76], [1.982, 6.163, 13.594], [10.038, 3.731, 9.957], [3.462, 0.288, 5.593], [4.916, 3.97, 7.715], [9.289, 0.14, 15.008], [6.636, 0.427, 10.962], [9.313, 2.744, 8.891], [2.595, 5.762, 12.142], [0.502, 9.185, 8.331], [2.371, 7.465, 18.714], [4.26, 3.833, 22.685], [1.784, 2.078, 24.443], [4.593, 5.582, 24.497], [9.842, 2.075, 24.498], [1.784, 5.58, 24.444], [10.442, 3.807, 18.646], [9.349, 5.484, 19.291], [3.15, 9.079, 22.97], [7.032, 9.081, 24.442], [5.738, 7.328, 24.072], [0.486, 3.825, 24.073], [4.26, 0.33, 22.686], [1.732, 7.33, 22.484], [0.485, 7.326, 24.071], [9.196, 8.798, 17.124], [7.894, 3.867, 18.839], [0.488, 0.326, 24.073], [8.401, 9.078, 22.97], [8.152, 2.04, 20.81], [2.838, 5.61, 20.729], [9.512, 0.327, 22.685], [8.062, 0.119, 16.632], [6.983, 7.326, 22.484], [2.79, 0.139, 18.729], [1.784, 9.078, 24.443], [7.568, 7.164, 18.688], [7.034, 5.581, 24.444], [9.074, 5.775, 17.185], [-0.009, 0.34, 18.716], [6.51, 3.871, 20.409], [8.735, 2.023, 17.084], [4.133, 9.114, 17.037], [1.383, 7.25, 20.427], [1.631, 3.808, 20.336], [3.149, 5.582, 22.97], [5.735, 0.329, 24.072], [4.592, 9.079, 24.497], [7.03, 2.078, 24.442], [3.812, 8.85, 19.064], [9.422, 9.144, 19.326], [9.843, 5.576, 24.495], [1.732, 3.829, 22.487], [6.347, 3.813, 16.14], [8.399, 2.076, 22.971], [8.4, 5.577, 22.97], [4.59, 2.082, 24.498], [8.082, 9.052, 20.829], [2.829, 2.125, 20.831], [10.207, 7.306, 19.146], [9.51, 3.825, 22.686], [5.686, 2.003, 20.001], [3.15, 2.081, 22.97], [6.982, 0.328, 22.486], [0.365, 2.109, 20.493], [5.735, 3.83, 24.074], [9.366, 2.084, 19.149], [6.98, 3.83, 22.487], [8.061, 5.624, 20.812], [1.733, 0.331, 22.485], [9.511, 7.328, 22.683], [6.44, 7.201, 20.456], [6.774, 8.917, 16.792], [3.398, 3.234, 15.206], [6.717, 0.378, 20.436], [5.204, 4.439, 18.766], [4.261, 7.331, 22.683], [9.842, 9.076, 24.497], [1.603, 0.437, 20.331], [2.6, 4.199, 18.574], [8.115, 3.91, 16.695], [5.572, 9.257, 20.1], [3.798, 5.797, 16.978], [4.493, 2.228, 17.56], [1.5, 1.512, 14.562], [9.219, 3.932, 14.982], [1.439, 9.864, 16.345], [5.319, 9.56, 15.883], [3.906, 5.526, 18.619], [0.328, 5.42, 20.651], [5.207, 8.552, 14.634], [0.409, 9.191, 20.635], [3.579, 6.99, 11.776], [5.17, 5.5, 14.741], [7.855, 9.956, 12.968], [3.826, 0.513, 15.309], [5.612, 5.52, 21.011], [1.266, 4.903, 16.323], [8.065, 7.371, 16.988], [7.917, 0.24, 18.776], [2.886, 9.028, 20.86], [3.109, 1.766, 14.393], [1.418, 5.386, 11.091], [3.47, 4.416, 12.356]]}, "run_times": ["melt and quench of 2 cells with the learned potential PET-MAD, 64 runs (166 atoms): 2,913 to 5,235 s each on 4 vCPUs (AMD EPYC, Intel Xeon).", "r²SCAN relaxation, 128 runs (166 atoms): 122 to 1,188 s each on 16 vCPUs (AMD EPYC, Intel Xeon).", "HSE06 single point, 4 runs (166 atoms): 581 to 1,053 s each on 16 vCPUs (AMD EPYC)."]}